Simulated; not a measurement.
{"material": "amorphous SiO₂/largely crystalline HfO₂ with an oxide layer of 50% Ag and 50% Y, at 10.9×10¹⁴ cations/cm²", "family": "thinner and thicker dipole layers between amorphous silica and largely crystalline hafnia", "design": {"dopant": "Ag", "codopant": "Y", "share": 50, "cations": 12}, "added_cations_1e14_per_cm2": {"Ag": 5.44, "Y": 5.44}, "method": "Learned potentials made this structure. NEP89 quenched the two films, and PET-MAD relaxed them, and then, with every mass set to 25 u, melted the middle of the stack at 5000 K, held it at 3200 K for 4.5 ps, cooled it to 1400 K in 9 ps and then to 100 K, and relaxed it. r²SCAN at 500 eV (PAW, Γ point, dipole correction) then relaxed it for up to 12 steps, towards 0.12 eV/Å. Atoms tagged 0 stayed where the potentials put them, and those tagged 2 moved as one body. The undoped stacks' and crystalline oxides' values were calculated beforehand in the DFT code, with the same PAW files. A threshold shift is the vacuum step of a blank, which is the same stack with a layer of HfO₂, less this stack's. The blank's layer has as many cations as this one. What HSE06 adds to the blank is taken from a blank with eight. No cell was tested for whether bonds still join the silica to the hafnia.", "check_against_measurements": "At this dose the method failed its check. With La, Al and Y, mean shifts from the blank were 0.37 V off, where predicting no shift gives 0.29, though the three came out in the measured order. From the stack with no layer, which wasn't the check's zero, they were 0.20 V off. The measured values were interpolated or scaled from other doses, and the other elements and quantities are unchecked at this one. No measured shift was compared for Ag. Measured with Y alone, in other stacks: −0.14 V for 0.1 nm of its oxide, and −0.22 V for 0.7 nm (Zheng et al., IEEE Transactions on Electron Devices, 2022).", "limits": "There is no silicon channel, gate metal or fixed charge, and the layer was put at the interface by hand. The potentials have no explicit long-range electrostatics. PET-MAD's energies favour large dipoles more than r²SCAN's do, so it probably exaggerates differences between layers. The slab's free faces can set its gap. The melt's height is fixed by an assumed volume for each oxide, which the added thickness mostly repeats.", "note": "This is one small glass. Its step scatters from glass to glass by 0.6 to 1.2 V, depending on the layer, so only the mean of many is a prediction. A state's shares are as the DFT code divides it among the atoms, and another division would give other shares.", "zero_of_the_shifts": "The blank only adds HfO₂ to HfO₂, which should shift nothing, yet its vacuum step lies 0.41 ± 0.05 V from that of the stack with no layer, for an unknown cause. So the zero of these shifts is unsure by about that much, and those from the blank were mostly more negative than the measured ones.", "threshold_shift_of_all_cells_V": {"mean": -1.019, "standard_error": 0.088, "cells": 117, "mean_from_the_stack_with_no_layer": -0.579}, "r2SCAN": {"vacuum_step_hafnia_less_silica_eV": -1.265, "slab_gap_eV": 2.579, "highest_filled_state_shares": {"Si": 0.02, "O": 0.35, "Hf": 0.0, "Y": 0.0, "Ag": 0.62}, "lowest_empty_state_shares": {"Si": 0.04, "O": 0.4, "Hf": 0.0, "Y": 0.03, "Ag": 0.53}, "threshold_shift_V": -0.188, "largest_force_left_eV_per_angstrom": 0.101, "dopants": {"Ag": {"effective_coordination_number": 2.56, "oxygen_bond_angstrom": 2.247, "share_of_its_oxygens_on_Si": 0.79, "share_of_its_oxygens_on_Hf": 0.21}, "Y": {"effective_coordination_number": 5.25, "oxygen_bond_angstrom": 2.235, "share_of_its_oxygens_on_Si": 0.58, "share_of_its_oxygens_on_Hf": 0.46}}, "Si_O_Si_bridges": 39, "oxygens_on_one_Si": 18, "O_O_bonds": 0}, "structure_from_the_learned_potentials": {"cell_angstrom": [10.5, 10.5, 30.0], "elements": "Si O O O O Si O Si O O O O O O O O Si O O O O Si Si O Si Si Si Si O O O O O O O O O Si O O O Si Si O O O Si O Si Si Si Si O O Si O O O O O O O Si Si O O Si Si O Si O O O O O O O Hf O O O O O O Hf Hf Hf Hf Hf Hf Hf O O Hf Hf Hf Hf Hf Hf Hf Hf Hf Hf O O O O O Hf O O O Hf O O Hf O O O O O O O O O O O O O Hf O O Hf O O O O O Hf O O O O O O Y O O O Y Y O Ag Ag O Ag O Y O Ag O Ag O O Y Y O Ag", "tags": "000001100110010111111111100010001000000110111110011101001001010011111110221112121112121112222121111112212212211121221112221222122211222211122112111111111111111111111111", "positions_angstrom": [[9.438, 1.567, 7.322], [3.667, 6.087, 7.482], [10.252, 8.343, 5.702], [7.912, 2.169, 7.475], [0.241, 3.894, 8.604], [8.561, 6.64, 15.685], [9.066, 9.47, 12.999], [0.986, 3.529, 7.23], [6.335, 0.138, 7.237], [7.375, 7.458, 9.805], [5.883, 9.721, 13.24], [3.45, 8.221, 9.005], [4.907, 9.695, 5.345], [1.561, 2.146, 10.578], [9.073, 8.654, 8.201], [1.121, 2.174, 14.426], [0.843, 2.975, 15.795], [7.108, 2.838, 11.466], [0.93, 5.546, 10.65], [7.189, 2.641, 15.058], [7.953, 5.118, 15.827], [6.439, 6.235, 10.388], [10.207, 9.283, 11.857], [7.432, 7.662, 15.191], [10.231, 4.965, 9.726], [6.342, 1.71, 7.592], [2.511, 9.424, 8.415], [1.383, 8.343, 5.905], [1.114, 8.923, 12.621], [2.467, 2.821, 7.352], [5.47, 8.047, 7.285], [5.261, 2.635, 6.776], [9.208, 1.991, 12.639], [9.355, 0.16, 6.542], [1.267, 4.969, 6.556], [10.402, 2.577, 6.466], [9.43, 6.233, 8.942], [3.481, 10.419, 5.757], [10.253, 1.352, 8.716], [1.82, 10.292, 9.534], [5.05, 6.499, 9.613], [2.72, 5.62, 6.235], [5.599, 2.523, 15.521], [9.272, 4.158, 10.826], [6.043, 2.092, 9.162], [4.989, 9.664, 15.726], [8.321, 3.803, 14.972], [7.583, 8.795, 5.957], [6.082, 9.27, 6.422], [6.034, 3.299, 10.275], [4.787, 10.335, 14.291], [8.928, 7.66, 9.444], [2.229, 6.995, 5.472], [10.318, 0.144, 11.029], [9.071, 9.065, 6.613], [2.196, 9.582, 5.186], [9.627, 3.035, 15.619], [1.453, 8.596, 7.511], [3.56, 4.339, 5.569], [9.696, 8.114, 10.823], [3.37, 10.364, 7.397], [2.516, 7.849, 14.704], [4.518, 7.212, 8.294], [3.714, 2.834, 6.256], [9.805, 6.609, 14.607], [8.457, 4.29, 13.396], [1.986, 9.211, 14.004], [8.58, 3.329, 12.053], [5.561, 1.983, 17.068], [0.737, 0.948, 9.953], [4.583, 3.416, 10.912], [3.457, 1.497, 5.326], [0.214, 9.782, 22.787], [3.719, 2.009, 22.995], [7.366, 3.389, 19.132], [1.039, 10.043, 15.034], [5.538, 8.694, 21.129], [7.218, 0.536, 24.376], [5.326, 7.016, 17.508], [7.213, 9.782, 22.789], [3.656, 3.006, 19.038], [5.511, 3.186, 21.119], [10.292, 6.3, 19.773], [5.465, 6.943, 24.807], [1.896, 1.981, 19.244], [3.717, 0.535, 24.374], [0.618, 10.308, 17.268], [7.143, 10.014, 20.619], [5.63, 7.19, 19.525], [1.966, 8.374, 23.271], [8.966, 3.127, 23.291], [8.964, 4.501, 24.76], [1.967, 1.686, 24.811], [8.902, 7.607, 19.081], [5.466, 8.373, 23.271], [0.134, 10.079, 20.728], [0.461, 4.666, 20.709], [5.698, 2.173, 19.034], [6.968, 4.655, 20.709], [3.854, 4.496, 20.672], [3.539, 9.902, 20.536], [7.215, 5.793, 24.386], [3.715, 5.793, 24.385], [5.334, 5.938, 21.222], [8.965, 6.942, 24.806], [5.464, 9.747, 24.738], [8.959, 3.665, 21.134], [1.964, 4.501, 24.76], [5.467, 3.125, 23.292], [5.24, 4.951, 19.121], [8.895, 8.683, 21.042], [0.012, 0.888, 19.05], [0.215, 5.792, 24.384], [2.267, 5.685, 20.385], [3.714, 4.533, 22.806], [0.217, 0.536, 24.374], [2.696, 6.357, 17.455], [10.452, 8.961, 18.993], [7.546, 6.285, 19.758], [0.215, 4.534, 22.805], [5.465, 4.501, 24.76], [7.216, 4.535, 22.805], [1.828, 8.662, 21.093], [0.216, 2.011, 22.996], [8.969, 9.746, 24.739], [1.964, 6.942, 24.805], [2.658, 0.135, 18.579], [3.716, 7.256, 22.99], [0.215, 7.256, 22.988], [8.966, 8.372, 23.272], [8.95, 0.795, 21.096], [0.237, 3.358, 19.233], [1.968, 3.125, 23.291], [8.967, 1.685, 24.813], [7.215, 7.256, 22.988], [7.218, 2.011, 22.997], [9.356, 0.034, 16.442], [7.115, 8.698, 19.029], [8.975, 2.179, 19.632], [5.469, 1.685, 24.814], [1.967, 9.748, 24.74], [2.037, 3.307, 21.139], [5.181, 0.578, 20.212], [3.711, 9.781, 22.786], [3.821, 8.303, 19.27], [3.757, 8.459, 16.988], [1.514, 8.516, 17.147], [7.403, 0.914, 19.099], [3.303, 10.127, 13.592], [4.332, 5.036, 17.171], [1.699, 7.427, 19.215], [9.268, 7.043, 17.117], [6.683, 0.908, 12.252], [0.176, 5.983, 12.662], [1.914, 0.719, 20.884], [2.842, 4.598, 10.681], [4.861, 3.923, 15.442], [7.29, 8.074, 13.13], [6.73, 4.714, 9.84], [3.516, 1.606, 11.832], [4.978, 1.449, 14.443], [7.235, 9.798, 16.643], [6.482, 6.458, 11.963], [1.417, 4.449, 15.946], [1.12, 6.621, 15.924], [9.776, 0.796, 14.394], [1.241, 1.924, 17.023], [1.188, 3.139, 12.498]]}, "structure_after_r2SCAN": {"cell_angstrom": [10.5, 10.5, 30.0], "elements": "Si O O O O Si O Si O O O O O O O O Si O O O O Si Si O Si Si Si Si O O O O O O O O O Si O O O Si Si O O O Si O Si Si Si Si O O Si O O O O O O O Si Si O O Si Si O Si O O O O O O O Hf O O O O O O Hf Hf Hf Hf Hf Hf Hf O O Hf Hf Hf Hf Hf Hf Hf Hf Hf Hf O O O O O Hf O O O Hf O O Hf O O O O O O O O O O O O O Hf O O Hf O O O O O Hf O O O O O O Y O O O Y Y O Ag Ag O Ag O Y O Ag O Ag O O Y Y O Ag", "tags": "000001100110010111111111100010001000000110111110011101001001010011111110221112121112121112222121111112212212211121221112221222122211222211122112111111111111111111111111", "positions_angstrom": [[9.438, 1.567, 7.322], [3.667, 6.087, 7.482], [10.252, 8.343, 5.702], [7.912, 2.169, 7.475], [0.241, 3.894, 8.604], [8.287, 6.588, 15.517], [8.971, 9.45, 12.918], [0.986, 3.529, 7.23], [6.335, 0.138, 7.237], [7.276, 7.414, 9.63], [5.796, 9.677, 13.105], [3.45, 8.221, 9.005], [4.907, 9.695, 5.345], [1.505, 2.116, 10.635], [9.073, 8.654, 8.201], [0.976, 2.146, 14.182], [0.679, 2.912, 15.567], [6.974, 2.878, 11.404], [0.868, 5.565, 10.643], [6.984, 2.615, 14.892], [7.765, 5.048, 15.687], [6.422, 6.166, 10.278], [10.099, 9.227, 11.773], [7.13, 7.589, 15.062], [10.198, 4.961, 9.698], [6.342, 1.71, 7.592], [2.511, 9.424, 8.415], [1.383, 8.343, 5.905], [1.001, 8.792, 12.477], [2.467, 2.821, 7.352], [5.47, 8.047, 7.285], [5.261, 2.635, 6.776], [9.094, 1.958, 12.437], [9.355, 0.16, 6.542], [1.267, 4.969, 6.556], [10.402, 2.577, 6.466], [9.43, 6.233, 8.942], [3.481, 10.419, 5.757], [10.253, 1.352, 8.716], [1.818, 10.293, 9.529], [4.984, 6.468, 9.626], [2.72, 5.62, 6.235], [5.349, 2.607, 15.166], [9.191, 4.163, 10.738], [6.006, 2.035, 9.153], [4.777, 9.695, 15.577], [8.143, 3.752, 14.817], [7.583, 8.795, 5.957], [6.082, 9.27, 6.422], [5.961, 3.316, 10.173], [4.653, 10.297, 14.1], [8.844, 7.629, 9.389], [2.229, 6.995, 5.472], [10.257, 0.08, 10.961], [9.071, 9.065, 6.613], [2.196, 9.582, 5.186], [9.474, 3.014, 15.426], [1.453, 8.596, 7.511], [3.56, 4.339, 5.569], [9.512, 8.054, 10.813], [3.37, 10.364, 7.397], [2.361, 7.766, 14.544], [4.518, 7.212, 8.294], [3.714, 2.834, 6.256], [9.484, 6.64, 14.379], [8.341, 4.258, 13.27], [1.872, 9.141, 13.829], [8.47, 3.318, 11.928], [5.08, 2.215, 16.736], [0.721, 0.93, 9.958], [4.507, 3.51, 10.755], [3.457, 1.497, 5.326], [-0.246, 9.687, 22.432], [3.258, 1.913, 22.641], [6.93, 3.301, 18.798], [0.934, 10.008, 14.835], [5.089, 8.605, 20.778], [6.757, 0.441, 24.021], [4.929, 6.805, 17.163], [6.752, 9.687, 22.434], [3.198, 2.94, 18.705], [5.062, 3.092, 20.769], [9.859, 6.253, 19.54], [5.004, 6.848, 24.452], [1.446, 1.933, 18.969], [3.256, 0.439, 24.02], [0.375, 10.19, 17.015], [6.663, 9.933, 20.252], [5.207, 7.067, 19.149], [1.505, 8.278, 22.917], [8.506, 3.031, 22.937], [8.503, 4.405, 24.406], [1.506, 1.591, 24.456], [8.496, 7.546, 18.824], [5.005, 8.278, 22.917], [-0.286, 10.008, 20.392], [-0.003, 4.58, 20.37], [5.246, 2.137, 18.721], [6.53, 4.567, 20.357], [3.402, 4.42, 20.326], [3.109, 9.808, 20.192], [6.754, 5.698, 24.031], [3.254, 5.698, 24.031], [4.88, 5.848, 20.858], [8.504, 6.847, 24.452], [5.004, 9.652, 24.384], [8.511, 3.561, 20.782], [1.503, 4.405, 24.406], [5.006, 3.03, 22.938], [4.823, 4.808, 18.784], [8.456, 8.598, 20.7], [-0.397, 0.821, 18.732], [-0.246, 5.697, 24.03], [1.811, 5.578, 20.065], [3.253, 4.438, 22.452], [-0.244, 0.441, 24.02], [2.338, 6.228, 17.217], [10.076, 8.886, 18.672], [7.123, 6.188, 19.412], [-0.246, 4.439, 22.45], [5.005, 4.406, 24.405], [6.755, 4.44, 22.451], [1.407, 8.577, 20.754], [-0.245, 1.916, 22.641], [8.508, 9.65, 24.385], [1.504, 6.847, 24.45], [2.214, 0.043, 18.311], [3.255, 7.161, 22.635], [-0.246, 7.161, 22.633], [8.505, 8.277, 22.917], [8.482, 0.701, 20.72], [-0.218, 3.3, 18.874], [1.507, 3.03, 22.937], [8.506, 1.59, 24.459], [6.755, 7.161, 22.634], [6.757, 1.916, 22.642], [9.131, -0.022, 16.14], [6.685, 8.606, 18.684], [8.529, 2.082, 19.266], [5.008, 1.59, 24.459], [1.506, 9.652, 24.385], [1.571, 3.207, 20.793], [4.747, 0.503, 19.883], [3.25, 9.686, 22.432], [3.428, 8.223, 18.901], [3.476, 8.284, 16.621], [1.204, 8.38, 16.862], [6.933, 0.835, 18.709], [3.191, 10.019, 13.399], [3.859, 4.773, 16.804], [1.311, 7.328, 18.894], [9.047, 6.981, 16.903], [6.607, 0.847, 12.046], [-0.041, 6.007, 12.554], [1.477, 0.635, 20.59], [2.816, 4.727, 10.612], [4.651, 4.009, 14.939], [7.222, 8.024, 13.016], [6.702, 4.678, 9.646], [3.457, 1.779, 11.85], [4.798, 1.434, 14.143], [6.996, 9.874, 16.348], [6.579, 6.339, 11.849], [1.357, 4.345, 15.737], [0.849, 6.53, 15.65], [9.664, 0.774, 14.163], [0.992, 1.849, 16.783], [1.119, 3.408, 12.416]]}, "run_times": ["melt and quench of 2 cells with the learned potential PET-MAD, 64 runs (168 atoms): 2,908 to 5,626 s each on 4 vCPUs (AMD EPYC, Intel Xeon).", "r²SCAN relaxation, 120 runs (168 atoms): 112 to 866 s each on 16 vCPUs (AMD EPYC, Intel Xeon).", "HSE06 single point, 4 runs (168 atoms): 666 to 1,757 s each on 16 vCPUs (AMD EPYC, Intel Xeon)."]}